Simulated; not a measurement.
{"formula": "VO2", "space_group": "I4/m", "property": "electric field gradients and quadrupole couplings", "method": {"name": "r²SCAN+U (U = 1 eV on V)", "program": "dft", "known_error": "In our tests on 74 crystals, none a known magnet or with a U, 83 quadrupole couplings lay typically 10% from the measured ones, but small ones can be far off, and in four salts with nearly degenerate d orbitals Fe's Mössbauer splittings were mostly 1.6 to 3 times too large."}, "notes": ["The gradients are for atoms at rest. Vzz is the tensor's principal value of largest size. A coupling is the size of eQVzz/h, for the isotope's tabulated quadrupole moment Q (Stone, IAEA, INDC(NDS)-0833, 2021). A site's number counts its element's sites in the structure's order.", "The gradients are those of the magnetic state, whose order, uneven filling of the orbitals or slight distortion can give a site a gradient or an asymmetry that the structure's symmetry forbids. Where it makes a site's atoms differ, the largest is given. An NQR line leaves out the hyperfine field of that order, which would split it.", "The remaining notes are on the crystal's structure and ground state.", "r²SCAN+U can choose the wrong magnetic order, or give one to a crystal that really has none.", "A U can give moments to a compound with one d electron that really has none, as it does the metal SrVO₃, and VO₂, whose ions really pair."], "caution": "The crystal's structure or ground state is in some doubt; see the notes after the results.", "structure": {"cell": {"a": 9.791, "c": 3.011}, "sites": [["V", "8h", 0.1509, 0.3306, 0], ["O", "8h", 0.1591, 0.7923, 0], ["O", "8h", 0.1665, 0.5294, 0]], "relaxed_in": "r²SCAN+U (U = 1 eV on V)", "starting_structure": "a calculated one from the Alexandria database"}, "values": {"sites": {"V": {"Vzz_1e21_V_per_m2": 3.3, "asymmetry": 0.15, "Vzz_axis": "at right angles to c (towards a neighbouring O)", "isotope": "51V", "quadrupole_coupling_size_MHz": 4.15, "highest_NQR_line_MHz": 0.888}, "O1": {"Vzz_1e21_V_per_m2": 1.18, "asymmetry": 0.76, "isotope": "17O", "quadrupole_coupling_size_MHz": 0.729, "highest_NQR_line_MHz": 0.201}, "O2": {"Vzz_1e21_V_per_m2": -2.8, "asymmetry": 0.21, "isotope": "17O", "quadrupole_coupling_size_MHz": 1.73, "highest_NQR_line_MHz": 0.516}}}, "ground_state": {"method": "r²SCAN+U", "program": "dft", "energy_above_hull_meV_per_atom": 60, "magnetic_order": "ferromagnetic"}, "notes_on_the_results": {"notes": ["Among the atoms of V, Vzz lies along 2 different directions.", "By Löwdin's projections, V's d orbitals hold 3.15 electrons, and dxy + dx²−y² − (dxz + dyz)/2 − dz² is +0.45, with z along the axis of Vzz. These counts move charge from anions to cations, so they compare only between sites with like neighbours, and to about 0.03 electron. A positive imbalance makes Vzz more positive, but uneven p orbitals, which aren't counted, often outweigh it.", "The remaining notes are on the crystal's structure and ground state.", "The crystal lies 60 meV per atom above another structure of this formula, one from our own calculations in space group P2_1/c.", "Another structure of this formula, a measured one (COD 3000344) in space group P2_1/c, lies 51 meV per atom below the crystal.", "The gap depends on the magnetic order: on the k-points of the final runs in r²SCAN+U, an order with opposed spins at +7.9 meV per V has a gap about 0.4 eV wider than the given order's.", "The electrons with a U may settle in several states, and this is the lowest that a search found in this cell."]}, "run_times": {"this_property": ["r²SCAN+U single point with electric field gradients (12 atoms, 320 k-points, spin-polarised): 14 s on 16 vCPUs (AMD EPYC).", "r²SCAN+U single point (12 atoms, 320 k-points, spin-polarised): 19 s on 16 vCPUs (AMD EPYC).", "Together these used 8.8 vCPU-minutes."]}}